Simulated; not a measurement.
{"property": "binding energies and charge levels of a defect pair", "host": "SiGe, ordered as zinc blende (the real alloy is random)", "formula": "SiGe", "space_group": "F-43m", "defect": "Sb on a site of Si next to an interstitial H", "symbol": "Sb_Si–H_i", "method": "The defects' values and the gaps are calculated by DFT, and not measured. The main ones are the hybrid HSE06's, with r²SCAN's beside them where those were obtained. The program is the DFT code, a plane-wave PAW code, at 420 eV, with one mean-value k-point in each supercell. In every functional the cell is held at r²SCAN's lattice, and the host's sites and the distances between them are r²SCAN's. At each charge r²SCAN relaxed many starts in the small cell (sites, bonds made or broken, spins and random moves), and the best of those in the main cell. HSE06 then relaxed the best few at the charges that might be stable, with further starts where a carrier might settle on one atom. In the main cell the lowest states' energies add r²SCAN's change from that k-point to a 2×2×2 mesh. Charged cells have Kumagai and Oba's correction (Phys. Rev. B 89, 195205), by our own code, with the static permittivity. Band edges are the perfect crystal's in the same functional, a hybrid's from a coarse mesh plus r²SCAN's change to a fine one, and they aren't shifted to the measured gap. As a check of the size, r²SCAN's lowest structures were relaxed again in the large cell. There is no spin–orbit coupling, dispersion term or vibrational energy. Each run's spin is collinear and fixed. Open shells with no net spin were tried only on dangling bonds in a covalent crystal, or where some moments had turned over by themselves. Holes on separate anions were mostly tried only with parallel spins, so their net spin is undecided.", "known_error": "Against 60 measured levels of pairs, most of them in Si and none a deep one in an oxide, this method's HSE06 missed by 0.09 eV on average and by at most 0.42, so close levels or spins may be in the wrong order, and 14 of the 60 came out metastable or at or beyond a band's edge. Against 18 measured binding energies HSE06 missed by 0.21 eV on average and by at most 0.74, nearly always binding too strongly. Other functionals' values weren't checked against measurements. Levels in wide-gap oxides and nitrides are probably less sure, since they move with the share of exact exchange. The large cell moved about 95% of r²SCAN's levels and bindings by 0.09 eV or less, though it tends to move a layered host's further. Searching 61 defects again, with three times the random moves, found a lower state in HSE06 for 5 of them, by 0.2 to 0.5 eV, and at 7 of 183 stable charges.", "definitions": "The two parts are nearest neighbours of their kinds of site, and an interstitial lies beside its partner or on an atom beside it. A binding energy is the separate parts' energy less the pair's, so it's positive where they attract. At a fixed charge the parts share it in the cheapest way that their counted states allow, which may leave a hole (h⁺) or an electron (e⁻) to the crystal. At a given Fermi level each has its own stable charge, and electrons come and go at that level. A neutral defect is the lowest of its neutral state and its charged ones with their carriers given to the crystal, at the band's edge or self-trapped. Each charge has the lowest sites, shape and spin that were found for it, so a level may join states on unlike sites. Levels are thermodynamic. Stable charges, structures and unlabelled values are HSE06's. A level at or just beyond an edge is of a localised state, and may lie inside the real gap, above all where HSE06's is too narrow. Another functional's values are for the same charges, from its own valence band, and may lie outside its own gap. They're left out where no such state was obtained in it, or its lowest isn't counted. A state isn't counted if a carrier has over 30% of its weight spread on the far half of the atoms, so shallow, hydrogen-like levels are missing, and such a donor or acceptor shows as charged across the gap. Nor is one in which the host breaks down at an extreme charge, by joining its anions with more holes than the parts bring or by further atoms leaving their sites, though most that have a milder charge's shape do count, as do most pairs with v_O at +2. Such states weren't searched in full. A state's energy is its cell's less the perfect cell's, with its electrons exchanged at the valence band's top and no reservoir for its atoms. Its nearest atoms are in Å from its middle. An atom's moment is the spin in its share of the cell, which can be a neighbour's dangling bond's. A small v is a vacancy.", "notes_with_values_in_HSE06_unless_they_name_another_method": ["Some of these results are doubtful; see the notes after them."], "band_gap_eV": {"HSE06": 1.1, "r2SCAN": 0.77}, "binding_energies": {"at_fixed_charge": [{"reaction": "Sb_Si(+1) + H_i(+1) → Sb_Si–H_i(+2)", "binding_eV": {"HSE06": -0.41, "r2SCAN": -0.4, "r2SCAN_in_the_large_cell": -0.39}}, {"reaction": "Sb_Si(+1) + H_i(-1) → Sb_Si–H_i(0)", "binding_eV": {"HSE06": 0.44, "r2SCAN": 0.39, "r2SCAN_in_the_large_cell": 0.39}}], "by_fermi_level_in_HSE06": [{"fermi_level": "the valence band's top", "reaction": "Sb_Si(+1) + H_i(+1) → Sb_Si–H_i(+2)", "binding_eV": {"HSE06": -0.41}}, {"fermi_level": "mid-gap", "reaction": "Sb_Si(+1) + H_i(-1) → Sb_Si–H_i(0)", "binding_eV": {"HSE06": 0.44}}, {"fermi_level": "the conduction band's bottom", "reaction": "Sb_Si(+1) + H_i(-1) → Sb_Si–H_i(0)", "binding_eV": {"HSE06": 0.44}}], "between_neutral_defects_in_HSE06": {"binding_eV": {"HSE06": 1.35}, "with_their_carriers_in_the_crystal": ["Sb_Si(+1)"]}}, "stable_charges_in_HSE06": [2, 0], "charge_transition_levels": [{"transition": "(+2/0)", "above_valence_band_eV": {"HSE06": 0.07, "r2SCAN": -0.1, "r2SCAN_in_the_large_cell": -0.1}, "below_conduction_band_in_HSE06_eV": 1.03}], "levels_of_metastable_charges_between": [{"transition": "(+2/+1)", "above_valence_band_eV": {"HSE06": 0.49}, "below_conduction_band_in_HSE06_eV": 0.61}], "parts_alone": {"Sb_Si": {"stable_charges_in_HSE06": [1], "charge_transition_levels": []}, "H_i": {"stable_charges_in_HSE06": [1, -1], "charge_transition_levels": [{"transition": "(+1/-1)", "above_valence_band_eV": {"HSE06": 0.49, "r2SCAN": 0.29, "r2SCAN_in_the_large_cell": 0.29}, "below_conduction_band_in_HSE06_eV": 0.6}], "levels_of_metastable_charges_between": [{"transition": "(+1/0)", "above_valence_band_eV": {"HSE06": 0.8, "r2SCAN": 0.55, "r2SCAN_in_the_large_cell": 0.52}, "below_conduction_band_in_HSE06_eV": 0.3}, {"transition": "(0/-1)", "above_valence_band_eV": {"HSE06": 0.19, "r2SCAN": 0.03, "r2SCAN_in_the_large_cell": 0.06}, "below_conduction_band_in_HSE06_eV": 0.91}]}}, "states": [{"method": "HSE06, with r²SCAN's change to the finer mesh in its energy", "charge": 2, "stable_for_fermi_levels_eV": [0.0, 0.07], "net_spin_μB": 0, "structure": "One H lies between the sites, with 1 Si at 1.58 Å and 1 Ge at 1.67 Å. One Sb lies on a 4-fold site of Si, with 4 Ge at 2.59 to 2.62 Å and 1 H at 3.11 Å. Those two atoms are 3.11 Å apart. Of the host's other atoms, these have drawn apart: Ge–Si from 2.40 to 3.23 Å.", "energy_eV": {"HSE06": -5866.767}, "of_which_Kumagai_Oba_correction_eV": 0.469, "nearest_atoms": ["H 1.09 0.34 -1.06", "Sb -1.09 -0.34 1.06", "Si 1.99 -0.53 -2.02", "Ge 0.21 1.49 -0.25", "Ge -2.57 1.22 2.54", "Ge -2.54 -1.81 -0.54", "Ge 0.51 -1.82 2.51", "Ge 3.22 -1.75 -0.38", "Ge 0.35 -1.75 -3.24", "Ge 3.20 1.11 -3.23", "Si 1.84 2.58 1.08", "Si -1.12 2.58 -1.88"], "next_state_found": {"method": "HSE06", "higher_by_eV": {"HSE06": 0.54}, "net_spin_μB": 0, "structure": "One Sb lies 0.44 Å from a 4-fold site of Si, with 1 H at 1.77 Å and 3 Ge at 2.60 Å. One H lies between the sites, with 1 Ge at 1.71 Å and 1 Sb at 1.77 Å. Those two atoms are 1.77 Å apart."}}, {"method": "HSE06", "charge": 1, "stable_for_fermi_levels_eV": null, "net_spin_μB": 1, "structure": "One Sb lies 0.34 Å from a 4-fold site of Si, with 1 H at 1.85 Å and 4 Ge at 2.61 to 2.83 Å. One H lies between the sites, with 1 Sb at 1.85 Å, 3 Si at 2.51 to 2.54 Å and 6 Ge at 2.87 to 2.91 Å. Those two atoms are 1.85 Å apart. Its largest moments, in μB, are 0.20 on Ge and 0.13 on H.", "energy_eV": {"HSE06": -5866.279}, "of_which_Kumagai_Oba_correction_eV": 0.129}, {"method": "HSE06, with r²SCAN's change to the finer mesh in its energy", "charge": 0, "stable_for_fermi_levels_eV": [0.07, 1.1], "net_spin_μB": 0, "structure": "One Sb lies on a 4-fold site of Si, with 4 Ge at 2.61 to 2.99 Å. One H lies between the sites, with 1 Ge at 1.61 Å. Those two atoms are 4.60 Å apart.", "energy_eV": {"HSE06": -5866.635}, "of_which_Kumagai_Oba_correction_eV": 0, "nearest_atoms": ["Sb -1.34 -1.32 1.32", "H 1.34 1.32 -1.32", "Ge 0.40 0.40 -0.40", "Ge 2.77 -0.07 -2.77", "Ge 2.77 2.77 0.07", "Ge -0.08 2.77 -2.77", "Ge -2.92 0.00 2.92", "Ge -2.92 -2.91 0.00", "Ge -0.01 -2.91 2.91", "Si 4.10 1.34 -1.34", "Si 1.33 1.34 -4.11", "Si 1.33 4.11 -1.34", "Si 1.40 -1.49 -1.41", "Si 1.40 1.41 1.49", "Si -1.50 1.40 -1.40"], "next_state_found": {"method": "HSE06, with r²SCAN's change to the finer mesh in its energy", "higher_by_eV": {"HSE06": 0.14}, "net_spin_μB": 0, "structure": "One H lies between the sites, with 1 Si at 1.63 Å. One Sb lies on a 4-fold site of Si, with 1 H at 2.51 Å and 4 Ge at 2.60 to 2.61 Å. Those two atoms are 2.51 Å apart."}}], "search": {"charges_tried": [-2, -1, 0, 1, 2, 3, 4], "r2SCAN_relaxations_in_the_small_cell": 355, "r2SCAN_relaxations_in_the_main_cell": 34, "HSE06_relaxations": 8}, "host_crystal": {"lattice": "relaxed in r²SCAN", "primitive_cell_Å": ["2.7725 -2.7725 0.0000", "-2.7725 0.0000 -2.7724", "2.7725 2.7725 0.0000"], "atoms_Å": ["Ge 2.7725 2.7725 0.0000", "Si 1.3863 -1.3863 -1.3862"], "static_permittivity_in_r2SCAN_xx_yy_zz": [13.0, 13.0, 13.0], "supercells": {"small": {"atoms": 64, "nearest_image_Å": 11.1}, "main": {"atoms": 216, "nearest_image_Å": 16.6, "matrix": [[3, 6, 3], [3, 0, 3], [3, 0, -3]], "k_point": [0.23, -0.23, -0.25]}, "large": {"atoms": 512, "nearest_image_Å": 22.2}}}, "notes_on_the_results": {"notes_with_values_in_HSE06_unless_they_name_another_method": ["Sb_Si–H_i(0) is metastable: in r²SCAN the same atoms are 0.34 eV lower as another defect, which isn't counted and wasn't itself searched. There: One Ge lies on a 4-fold site of Si, with 1 Si at 2.37 Å, 3 Ge at 2.43 to 2.44 Å and 1 H at 2.74 Å. One Si lies 0.73 Å from a 4-fold site of Ge, with 1 H at 1.54 Å, 2 Si at 2.33 Å, 1 Ge at 2.37 Å and 1 Sb at 2.90 Å. One Sb lies on a 4-fold site of Si, with 3 Ge at 2.62 Å and 1 Si at 2.90 Å. One H lies between the sites, with 1 Si at 1.54 Å.", "In r²SCAN, at some Fermi levels, the atoms of Sb_Si–H_i are lower as another defect of charge 0, which isn't counted. There: One Ge lies on a 4-fold site of Si, with 1 Si at 2.37 Å, 3 Ge at 2.43 to 2.44 Å and 1 H at 2.74 Å. One Si lies 0.73 Å from a 4-fold site of Ge, with 1 H at 1.54 Å, 2 Si at 2.33 Å, 1 Ge at 2.37 Å and 1 Sb at 2.90 Å. One Sb lies on a 4-fold site of Si, with 3 Ge at 2.62 Å and 1 Si at 2.90 Å. One H lies between the sites, with 1 Si at 1.54 Å."]}, "run_times": ["search of many r²SCAN relaxations, four at a time, in the small cell, 11 runs (64 to 65 atoms): 399 to 1,556 s each on 16 vCPUs (AMD EPYC, Intel Xeon).", "r²SCAN relaxation, in the main cell, 35 runs: 5 to 11 s each on one H100.", "HSE06 band edges, in the primitive cell (2 atoms): 12 s on 32 vCPUs (AMD EPYC).", "r²SCAN band edges, in the primitive cell, 2 runs (2 atoms): 7 to 19 s each on 32 vCPUs (AMD EPYC).", "HSE06 relaxation, in the main cell, 9 runs: 10 to 31 s each on one H100.", "r²SCAN single point, in the main cell on 2×2×2 k-points, 21 runs: 7 to 14 s each on one H100.", "r²SCAN single point, in the main cell, 7 runs: 4 to 6 s each on one H100.", "r²SCAN relaxation, in the large cell, 3 runs: 13 to 14 s each on one H100."]}